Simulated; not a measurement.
{"title": "Si₂H₆(g) → Si₂H₅* + H*, at the two atoms of one dimer (bare Si and bare Ga) on Si(001)-2×1", "sort": "dissociative adsorption", "process": "epitaxy on Si from the vapour, or its doping, pretreatment or contamination", "equation": "Si₂H₆(g) → Si₂H₅* + H*", "surface": "Si(001)-2×1: rows of dimers, eight to a cell. It is clean. The site is the two atoms of one dimer (Si and Ga), which are bare. In the equation, * marks a group on the surface.", "molecules": ["disilane"], "series": [{"series": "dissociative adsorption, as the site's atoms change (reaction: Si₂H₆(g) → Si₂H₅* + H*; crystal: Si; face: (001)-2×1; cover of the other sites: none; site: the two atoms of one dimer)", "what_changes": "the site's atoms", "here": "at the two atoms of one dimer (bare Si and bare Ga)"}, {"series": "dissociative adsorption, as the reaction changes (crystal: Si; face: (001)-2×1; cover of the other sites: none; at the two atoms of one dimer (bare Si and bare Ga))", "what_changes": "the reaction", "here": "Si₂H₆(g) → Si₂H₅* + H*"}], "method": {"slab": "The slab has 7 atomic layers, and was built at the bulk's r²SCAN+rVV10 lattice constants. Its lowest two layers are held, as is the underside's ending of H. The top's reconstruction and cover were chosen, and weren't tested against others. For this record DFT relaxed all but the 64 held atoms of the slab's 144 (GaSi₁₁₁H₃₂), in a periodic cell of 15.37 by 15.37 Å at 90° (2.36 nm²) that is 27.5 Å high.", "dft": "Plane-wave PAW DFT in our DFT code, with a cutoff of 510 eV (around which the plane waves fade out), the single k-point (0.25, 0.25), Gaussian smearing of 0.02 eV and a dipole correction. Each gas is one molecule in a box, at the same cutoff. Structures were converged on r²SCAN+rVV10's own forces, to 0.03 eV/Å unless a doubt says otherwise, by our optimiser, in which a learned potential only chooses the next point. Each energy is then a single point with a search for lower electronic states, magnetic ones included. The values in HSE06-D3(BJ), rev-vdW-DF2 and RPBE are such single points on r²SCAN+rVV10's structures, and not those methods' own minima or saddles. RPBE has no dispersion term, so can put a state that dispersion binds, as it does a large adsorbed molecule, far too high.", "search": "Paths were searched with the potential PET-MAD (PET-MAD-S 1.6, learned from r²SCAN without spin), with D3(BJ) added. From 2 choices of reacting atoms it relaxed 335 poses with the bonds half made, tried to climb from 57 of them to saddles, and drove the bonds from 30 other starts, and found 38 paths, repeats included. The choices were of these sorts: Si₂H₅ goes to the Si atom and H to the Ga atom; Si₂H₅ goes to the Ga atom and H to the Si atom. Some of those tries were on this slab with its other bare atoms of group IV capped by H, since the potential can let them catch the fragments. A saddle from there was only a first guess on the bare slab. 8 of the lowest paths were then tried in DFT. The record gives one that runs downhill from the gas if there is one, and otherwise the lowest, preferring those without side reactions. Each saddle has a negative curvature in DFT, and was followed down on both sides. A lower path, or another reaction altogether, may exist. Any barrier between the gas and the path's start wasn't searched for in DFT.", "zero_point_terms": "They are harmonic, from the vibrations of 14 atoms at and around the reacting bonds, with all the others held. Each is for r²SCAN+rVV10's own states, and needn't suit a method whose value is between others.", "warnings": "The optimiser's points go through the program's interface for dynamics, which can warn of a trajectory's energy whenever the search jumps to an unrelated structure. A real change of electronic state at a given structure shows against its single point, and is then listed as a doubt."}, "known_errors": ["This sort of step missed our check against measurements. Against 3 measured activation energies of hydrides' and HCl's sticking on Si(001) and Ge(001), with zero-point terms added and the lowest of our mechanisms for each, r²SCAN+rVV10 was off by 0.33 eV on average (98% of their mean size), and too low in each. On the same structures the error was 0.26 eV (77%) in HSE06-D3(BJ), 0.21 eV (62%) in rev-vdW-DF2, 0.19 eV (57%) in RPBE. An apparent activation energy of sticking is only a rough measure of the saddle's energy from the gas.", "In 94 random steps of this kind, a second search with two to four times the tries found a path more than 0.1 eV lower, or one with no barrier, in 6, where barriers averaged 1.0 eV. Six slower ones hadn't ended, and neither search can find a mechanism that wasn't among its routes.", "On our structures, mostly of non-metals, VASP's single points repeated 133 of r²SCAN+rVV10's barriers to 0.008 eV on average (1% of their mean size), and 159 reaction energies to 0.012 eV (1%). A finer k-mesh moved such values by under 0.01 eV on average (under 1%), and by 0.17 eV at most.", "Energies are electronic ones, extrapolated to no smearing, with no zero-point, thermal or entropy terms and no spin–orbit coupling. They hold for this slab and coverage, and the slab's size wasn't varied for this case."], "doubts": ["Some of these results are doubtful; see the notes after them."], "reacting_bonds": {"site_and_mechanism": "Si₂H₅ goes to the Ga atom and H to the Si atom", "bonds_to_form": ["Si146–Ga12", "H147–Si11"], "bonds_to_break": ["Si146–H147"]}, "outcome": "Two saddles were found on the path.", "values": [{"quantity": "barrier", "definition": "The energy of saddle 2 less that of the adsorbed complex. It's the path's largest rise from a minimum to a later saddle. The path itself starts 0.13 eV above the latter, and no barrier between those two was calculated.", "eV": {"r²SCAN+rVV10": 0.43, "HSE06-D3(BJ)": 0.5, "rev-vdW-DF2": 0.42, "RPBE": 0.45}, "agreement": "The slab's 3 methods with dispersion span 0.08 eV, or 19% of r²SCAN+rVV10's value.", "zero_point_term_to_add_eV": {"r²SCAN+rVV10": -0.01}}, {"quantity": "saddle's energy from the gas", "definition": "The energy of saddle 2 less that of the reactants apart. It's negative where the saddle lies below the gas's level.", "eV": {"r²SCAN+rVV10": -0.14, "HSE06-D3(BJ)": -0.23, "rev-vdW-DF2": -0.12, "RPBE": 0.53}, "agreement": "The slab's 3 methods with dispersion agree on the sign, and span 0.11 eV, or 79% of r²SCAN+rVV10's value. RPBE, without dispersion, has the opposite sign to r²SCAN+rVV10.", "zero_point_term_to_add_eV": {"r²SCAN+rVV10": -0.01}}, {"quantity": "reverse barrier, with further reactions", "definition": "The energy of saddle 2 less that of the path's end. It's the largest such rise on the way back from the path's end. It isn't that of the equation as written, since other bonds have changed too (in the path's end, Si11–Si146 formed).", "eV": {"r²SCAN+rVV10": 0.61, "HSE06-D3(BJ)": 0.63, "rev-vdW-DF2": 0.61, "RPBE": 0.52}, "agreement": "The slab's 3 methods with dispersion span 0.02 eV, or 3% of r²SCAN+rVV10's value.", "zero_point_term_to_add_eV": {"r²SCAN+rVV10": -0.02}}, {"quantity": "largest rise", "definition": "Each method's own largest rise from one state to a later one, between the reactants and the products, among the states that it calculated. In r²SCAN+rVV10 it's from the adsorbed complex to saddle 2.", "eV": {"r²SCAN+rVV10": 0.43, "HSE06-D3(BJ)": 0.5, "rev-vdW-DF2": 0.42, "RPBE": 0.53}, "agreement": "The slab's 3 methods with dispersion span 0.08 eV, or 19% of r²SCAN+rVV10's value.", "zero_point_term_to_add_eV": {"r²SCAN+rVV10": -0.01}}, {"quantity": "adsorption energy", "definition": "The energy of the adsorbed complex less that of the reactants apart. It's negative where the gas binds, before it reacts. Only places near the reacting sites were searched.", "eV": {"r²SCAN+rVV10": -0.57, "HSE06-D3(BJ)": -0.72, "rev-vdW-DF2": -0.54, "RPBE": 0.08}, "agreement": "The slab's 3 methods with dispersion agree on the sign, and span 0.18 eV, or 32% of r²SCAN+rVV10's value. RPBE, without dispersion, has the opposite sign to r²SCAN+rVV10.", "zero_point_term_to_add_eV": {"r²SCAN+rVV10": 0.0}}, {"quantity": "reaction energy, with further reactions", "definition": "The energy of the path's end less that of the reactants apart. It's negative where the step releases energy. The product is the minimum in which this path ends, and may not be the lowest. It isn't that of the equation as written, since other bonds have changed too (in the path's end, Si11–Si146 formed).", "eV": {"r²SCAN+rVV10": -0.75, "HSE06-D3(BJ)": -0.86, "rev-vdW-DF2": -0.72, "RPBE": 0.01}, "agreement": "The slab's 3 methods with dispersion agree on the sign, and span 0.14 eV, or 19% of r²SCAN+rVV10's value.", "zero_point_term_to_add_eV": {"r²SCAN+rVV10": 0.01}}, {"quantity": "reaction energy to the lowest product found", "definition": "The same equation's energy, to the lowest product of a separate search over sites and conformers, which a learned potential proposed and DFT relaxed. No path to that product was calculated. This case's series take this value. Its route or site, before it relaxed: Si₂H₅ goes to the Ga atom and H to the Si atom. In it Si11 is bonded to H147, Si27, Si23 and Ga12; Ga12 is bonded to Si146, Si24, Si28 and Si11; Si146 is bonded to H149, H148, Si145 and Ga12; H147 is bonded to Si11. It's also held by Si16–H152.", "eV": {"r²SCAN+rVV10": -1.9, "HSE06-D3(BJ)": -2.07, "rev-vdW-DF2": -1.69, "RPBE": -1.0}, "agreement": "The slab's 3 methods with dispersion agree on the sign, and span 0.38 eV, or 20% of r²SCAN+rVV10's value. RPBE, without dispersion, has the same sign as r²SCAN+rVV10."}], "rate_constants": {"about": "log₁₀ of rates in s⁻¹ over one saddle at one site, by harmonic transition-state theory. Each takes its method's energies, and r²SCAN+rVV10's quantum vibrations of the atoms that the zero-point terms cover, with those under 50 cm⁻¹ raised to that. The spread is that of the methods with dispersion. It isn't the whole error, since tunnelling, other paths, anharmonic motion and the other atoms' entropy are left out. None is given where a barrier is too low for the theory, or from a molecule that the method binds by under 3kT. They haven't been checked against measurements, and aren't rates of growth or etching.", "tables": [{"of": "From the gas over saddle 2. It's for a free site and an ideal gas at 1 Torr, and holds while adsorbed molecules mostly desorb again. None is given where they would mostly fill the site.", "rates": [{"celsius": 400, "log10_per_second": {"r²SCAN+rVV10": 2.7, "HSE06-D3(BJ)": 3.3, "rev-vdW-DF2": 2.5, "RPBE": -2.3}, "spread_in_decades": 0.8}, {"celsius": 600, "log10_per_second": {"r²SCAN+rVV10": 2.6, "HSE06-D3(BJ)": 3.1, "rev-vdW-DF2": 2.5, "RPBE": -1.3}, "spread_in_decades": 0.6}, {"celsius": 800, "log10_per_second": {"r²SCAN+rVV10": 2.6, "HSE06-D3(BJ)": 3.0, "rev-vdW-DF2": 2.5, "RPBE": -0.5}, "spread_in_decades": 0.5}, {"celsius": 1000, "log10_per_second": {"r²SCAN+rVV10": 2.6, "HSE06-D3(BJ)": 3.0, "rev-vdW-DF2": 2.5, "RPBE": 0.0}, "spread_in_decades": 0.5}]}, {"of": "From the adsorbed complex over saddle 2. The molecule can desorb instead, so this doesn't rank gases by how readily they react.", "rates": [{"celsius": 400, "log10_per_second": {"r²SCAN+rVV10": 8.9, "HSE06-D3(BJ)": 8.4, "rev-vdW-DF2": 9.0, "RPBE": null}, "spread_in_decades": 0.6}, {"celsius": 600, "log10_per_second": {"r²SCAN+rVV10": 9.7, "HSE06-D3(BJ)": 9.2, "rev-vdW-DF2": 9.7, "RPBE": null}, "spread_in_decades": 0.5}, {"celsius": 800, "log10_per_second": {"r²SCAN+rVV10": 10.1, "HSE06-D3(BJ)": 9.8, "rev-vdW-DF2": 10.1, "RPBE": null}, "spread_in_decades": 0.3}, {"celsius": 1000, "log10_per_second": {"r²SCAN+rVV10": 10.4, "HSE06-D3(BJ)": 10.1, "rev-vdW-DF2": 10.4, "RPBE": null}, "spread_in_decades": 0.3}]}]}, "notes": ["HSE06-D3(BJ)'s values are less sure, since the program warned of the surface before the step, saddle 1, saddle 2, the path's end and the adsorbed complex (dispersion reference change, gap may close)."], "states": {"about": "All of these are r²SCAN+rVV10's, unless a key names another method. An atom's number is its place in the cell, and a bonded neighbour is any atom within about 1.3 times the sum of the covalent radii, which at a saddle can be a mere contact. Energies count from the surface before the step, with any arriving gas far away. An imaginary wavenumber is from DFT's curvature along a direction that the optimiser's model gave, so its size is a lower limit. Stiff vibrations are the harmonic ones above 1300 cm⁻¹, of the atoms around the reacting bonds alone. Bader's charges are left out where their basins were doubtful, and on a slab with covalent bonds between like atoms, where their signs can mislead. Löwdin's are on another scale, and are too positive by the electrons that their orbitals miss, as their mean shows. Atoms' moments are Hirshfeld's. A slab's gap and edges are those of the whole thin slab at its k-points, surface states and underside included, so they aren't the material's own. Those points omit Γ, so they can overstate even the slab's gap, and serve only to compare states. Where a molecule has no bound empty level, its LUMO is a state of its box. The dipole is the whole cell's, and is positive where its positive end is on top.", "in_order": [{"state": "the surface before the step", "is": "a minimum", "bonded_neighbours_Å": {"Si11": "Si23 2.34, Si27 2.34, Ga12 2.39", "Ga12": "Si28 2.38, Si24 2.38, Si11 2.39"}, "loewdin_charges_e": {"Si11": 0.03, "Ga12": 0.08, "mean of all atoms": 0.04}, "moments_muB": {"cell": 1.0, "Si11": 0.57}, "gap_eV": {"r²SCAN+rVV10": 0.55, "HSE06-D3(BJ)": 0.92}, "band_edges_from_the_vacuum_eV": {"r²SCAN+rVV10": {"highest_filled": -5.21, "lowest_empty": -4.65}, "HSE06-D3(BJ)": {"highest_filled": -5.35, "lowest_empty": -4.44}}, "dipole_e_Å": -0.23}, {"state": "the arriving gas", "is": "a molecule of Si₂H₆", "lengths_Å": {"Si146–H147": 1.48}, "stiff_vibrations_per_cm": [2209, 2214, 2215, 2216, 2224, 2225], "bonded_neighbours_Å": {"Si146": "H149 1.48, H148 1.48, H147 1.48, Si145 2.34", "H147": "Si146 1.48"}, "loewdin_charges_e": {"Si146": 0.4, "H147": -0.07, "mean of all atoms": 0.05}, "homo_lumo_gap_eV": {"r²SCAN+rVV10": 7.19, "HSE06-D3(BJ)": 7.45}}, {"state": "the adsorbed complex", "is": "a minimum off the path, the lowest that was found with the gas whole, which may lie at another site", "energy_eV": -0.57, "lengths_Å": {"Si146–H147": 1.48, "H152–Si9": 1.88, "H149–Ga12": 2.16}, "stiff_vibrations_per_cm": [1910, 2032, 2221, 2233, 2242, 2252], "bonded_neighbours_Å": {"Si9": "H152 1.88, Si25 2.34, Si21 2.35, Si10 2.39", "Ga12": "Si24 2.38, Si28 2.38, Si11 2.41", "Si146": "H147 1.48, H148 1.48, H149 1.51, Si145 2.34", "H147": "Si146 1.48", "H149": "Si146 1.51", "H152": "Si145 1.53, Si9 1.88"}, "loewdin_charges_e": {"Si9": 0.24, "Ga12": 0.02, "Si146": 0.46, "H147": -0.05, "H149": -0.09, "H152": -0.1, "mean of all atoms": 0.04}, "moments_muB": {"cell": 1.0, "Si11": 0.58}, "gap_eV": {"r²SCAN+rVV10": 0.61, "HSE06-D3(BJ)": 0.98}, "dipole_e_Å": 0.24, "other_bonds_since_the_reactants": "Si9–H152 formed"}, {"state": "the path's start", "is": "a minimum", "energy_eV": -0.44, "lengths_Å": {"Si146–Ga12": 4.17, "H147–Si11": 3.25, "Si146–H147": 1.48}, "other_bonds_since_the_reactants": "Ga12–H151 formed"}, {"state": "saddle 1", "is": "a saddle", "energy_eV": -0.24, "lengths_Å": {"Si146–Ga12": 3.98, "H147–Si11": 2.18, "Si146–H147": 1.52}, "angles_deg": {"H147–Si146–Ga12": 67, "Si146–H147–Si11": 125}, "imaginary_wavenumber_per_cm": 169, "stiff_vibrations_per_cm": [1925, 1950, 2208, 2218, 2236, 2245], "bonded_neighbours_Å": {"Si11": "Si23 2.30, Si27 2.31, Ga12 2.41", "Ga12": "H151 1.98, Si28 2.37, Si24 2.37, Si11 2.41", "Si146": "H149 1.48, H148 1.48, H147 1.52, Si145 2.34", "H147": "Si146 1.52"}, "loewdin_charges_e": {"Si11": 0.13, "Ga12": -0.01, "Si146": 0.43, "H147": -0.07, "mean of all atoms": 0.04}, "moments_muB": {"cell": 1.0, "Si11": 0.15, "Si8": 0.12, "Si16": 0.11}, "gap_eV": {"r²SCAN+rVV10": 0.15, "HSE06-D3(BJ)": 0.25}, "dipole_e_Å": 0.3, "other_bonds_since_the_reactants": "Ga12–H151 formed"}, {"state": "intermediate 1", "is": "a minimum", "energy_eV": -0.27, "lengths_Å": {"Si146–Ga12": 3.84, "H147–Si11": 1.8, "Si146–H147": 1.56}}, {"state": "saddle 2", "is": "a saddle", "energy_eV": -0.14, "lengths_Å": {"Si146–Ga12": 3.3, "H147–Si11": 1.57, "Si146–H147": 1.8}, "angles_deg": {"H147–Si146–Ga12": 87, "Si146–H147–Si11": 99}, "imaginary_wavenumber_per_cm": 164, "stiff_vibrations_per_cm": [1810, 1979, 2205, 2212, 2224, 2254], "bonded_neighbours_Å": {"Si11": "H147 1.57, Si23 2.35, Si27 2.36, Si146 2.56, Ga12 2.53", "Ga12": "Si24 2.38, Si28 2.38, Si11 2.53", "Si146": "H149 1.48, H148 1.48, H147 1.80, Si145 2.33, Si11 2.56", "H147": "Si11 1.57, Si146 1.80"}, "loewdin_charges_e": {"Si11": 0.11, "Ga12": 0.06, "Si146": 0.45, "H147": 0.02, "mean of all atoms": 0.04}, "moments_muB": {"cell": -1.0}, "gap_eV": {"r²SCAN+rVV10": 0.12, "HSE06-D3(BJ)": 0.16}, "dipole_e_Å": 0.32}, {"state": "the path's end", "is": "a minimum", "energy_eV": -0.75, "lengths_Å": {"Si146–Ga12": 2.62, "H147–Si11": 1.5, "Si146–H147": 2.81}, "stiff_vibrations_per_cm": [2067, 2098, 2165, 2206, 2217, 2255], "bonded_neighbours_Å": {"Si11": "H147 1.50, Si23 2.35, Si27 2.35, Si146 2.44", "Ga12": "Si24 2.35, Si28 2.36, Si146 2.62, Si145 2.71", "Si146": "H149 1.49, H148 1.49, Si145 2.42, Si11 2.44, Ga12 2.62", "H147": "Si11 1.50"}, "loewdin_charges_e": {"Si11": 0.17, "Ga12": 0.1, "Si146": 0.26, "H147": -0.03, "mean of all atoms": 0.04}, "moments_muB": {"cell": 1.0, "Si16": 0.16, "Si8": 0.12}, "gap_eV": {"r²SCAN+rVV10": 0.14, "HSE06-D3(BJ)": 0.2}, "dipole_e_Å": 0.15, "other_bonds_since_the_reactants": "Si11–Si146 and Ga12–Si145 formed, and Si11–Ga12 parted"}]}, "structures": {"about": "Positions in Å of the reacting groups and the atoms that hold them, with the vacuum along +z. The slab is periodic in its plane, so two bonded atoms may be printed a cell apart. The minima and saddles are r²SCAN+rVV10's.", "the path's start": "Si11 8.20 7.69 14.95; Ga12 10.61 7.69 14.83; Si23 7.76 5.70 13.80; Si24 11.47 5.73 13.77; Si27 7.76 9.68 13.80; Si28 11.47 9.65 13.79; Si145 11.07 6.94 17.88; Si146 8.87 7.26 18.61; H147 7.95 6.34 17.91; H148 8.85 6.97 20.06; H149 8.49 8.68 18.38; H150 11.39 5.54 17.51; H151 11.36 7.77 16.63; H152 12.08 7.45 18.84", "saddle 1": "Si11 8.31 7.69 14.66; Ga12 10.72 7.69 14.78; Si23 7.74 5.64 13.76; Si24 11.51 5.70 13.76; Si27 7.73 9.74 13.78; Si28 11.51 9.68 13.77; Si145 10.54 7.03 17.84; Si146 8.31 7.75 17.95; H147 7.61 7.29 16.69; H148 7.62 7.17 19.13; H149 8.26 9.23 17.97; H150 10.69 5.58 17.59; H151 11.24 7.75 16.69; H152 11.32 7.44 19.03", "saddle 2": "Si11 8.19 7.68 14.79; Ga12 10.72 7.68 14.75; Si23 7.79 5.61 13.74; Si24 11.46 5.67 13.71; Si27 7.78 9.76 13.76; Si28 11.46 9.71 13.75; Si145 10.81 6.96 17.74; Si146 8.64 7.70 17.31; H147 7.32 7.62 16.09; H148 7.66 6.97 18.14; H149 8.55 9.16 17.54; H150 10.97 5.49 17.67; H151 11.63 7.56 16.60; H152 11.39 7.54 18.98", "the path's end": "Si11 7.83 7.69 14.98; Ga12 11.09 7.68 14.76; Si23 7.79 5.67 13.78; Si24 11.46 5.62 13.69; Si27 7.80 9.71 13.78; Si28 11.46 9.76 13.71; Si145 11.76 7.18 17.34; Si146 9.45 7.67 16.81; H147 6.76 7.70 16.02; H148 8.94 6.51 17.60; H149 9.24 8.95 17.53; H150 11.92 5.73 17.54; H151 12.74 7.62 16.28; H152 12.05 7.98 18.56"}, "notes_on_the_results": {"doubts": ["At the path's end both halves lie nearest to Si11, for the atoms' sizes. So one hasn't wholly moved to its own site, and the way on to there wasn't calculated.", "The program warned of the lowest product in HSE06-D3(BJ) (dispersion reference change).", "By the path's end, Si11–Si146 formed too. The equation doesn't show that, and the energies include it."]}, "run_times": ["relaxations with the learned potential PET-MAD and D3(BJ) (144 atoms): 81 s on 8 vCPUs (AMD EPYC).", "r²SCAN+rVV10 relaxation in our DFT code, with the learned potential PET-MAD choosing the steps, 12 runs (144 to 152 atoms): 276 to 3,639 s each on 16 vCPUs (AMD EPYC, Intel Xeon, Intel Xeon 6975P-C).", "r²SCAN+rVV10 single point in our DFT code, with a search for lower electronic states, 17 runs (144 to 152 atoms): 99 to 549 s each on 16 vCPUs (AMD EPYC, Intel Xeon).", "search for the step's paths with the learned potential PET-MAD and D3(BJ), 3 runs (152 to 166 atoms): 2,520 to 5,249 s each on 16 vCPUs (AMD EPYC).", "r²SCAN+rVV10 relaxation of a molecule in our DFT code, with the learned potential PET-MAD choosing the steps (8 atoms): 16 s on 8 vCPUs (AMD EPYC).", "r²SCAN+rVV10 single point of a molecule in our DFT code, with a search for lower electronic states (8 atoms): 25 s on 8 vCPUs (AMD EPYC).", "r²SCAN+rVV10 search for saddles and their ends in our DFT code, with the learned potential PET-MAD choosing the steps (152 atoms): 11,708 s on 16 vCPUs (AMD EPYC).", "rev-vdW-DF2 single point of a molecule in our DFT code, with a search for lower electronic states (8 atoms): 11 s on 8 vCPUs (AMD EPYC).", "RPBE single point of a molecule in our DFT code, with a search for lower electronic states (8 atoms): 6 s on 8 vCPUs (AMD EPYC).", "HSE06-D3(BJ) single point of a molecule in our DFT code, with a search for lower electronic states (8 atoms): 13 s on 8 vCPUs (AMD EPYC).", "rev-vdW-DF2 single point in our DFT code, with a search for lower electronic states, 2 runs (144 to 152 atoms): 140 to 156 s each on 16 vCPUs (AMD EPYC).", "RPBE single point in our DFT code, with a search for lower electronic states, 2 runs (144 to 152 atoms): 76 to 118 s each on 16 vCPUs (AMD EPYC).", "HSE06-D3(BJ) single point in our DFT code, with a search for lower electronic states (144 atoms): 24 s on one H200.", "rev-vdW-DF2 single points on 4 structures in our DFT code, with a search for lower electronic states (152 atoms): 1,529 s on 16 vCPUs (Intel Xeon).", "RPBE single points on 4 structures in our DFT code, with a search for lower electronic states (152 atoms): 505 s on 16 vCPUs (AMD EPYC).", "HSE06-D3(BJ) single points on 4 structures in our DFT code, with a search for lower electronic states (152 atoms): 105 s on one H200.", "r²SCAN+rVV10 force constants by finite differences in our DFT code, 5 runs (144 to 152 atoms): 1,394 to 3,823 s each on 16 vCPUs (AMD EPYC, Intel Xeon).", "r²SCAN+rVV10 force constants by finite differences in our DFT code (8 atoms): 80 s on 8 vCPUs (AMD EPYC).", "search for the lowest product with the learned potential PET-MAD and D3(BJ) (152 atoms): 411 s on 16 vCPUs (Intel Xeon).", "HSE06-D3(BJ) single point in our DFT code, with a search for lower electronic states (152 atoms): 439 s on 16 vCPUs (AMD EPYC)."]}